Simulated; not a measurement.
{"fragment": "CHCHCHCHC", "formula": "C5H4", "face": "C54-TiSi₂(111)", "about": "Part of a network of reactions for the thermal atomic layer deposition of TiSi2 on itself. The slab was cut from the crystal at rev-vdW-DF2's lattice (a = 4.805, b = 8.267, c = 8.541 Å), and is 6.9 Å thick, with its lowest 42% of atoms held and Si outermost. In rev-vdW-DF2 it had the lowest surface energy of 26 endings of 9 low-index faces that aren't polar, each in its smallest cell, at chemical potentials midway between those of the film's equilibria with its two neighbouring solids. In rev-vdW-DF2's tests of this slab with Cl, CO and an adatom, a finer k-mesh than the energies' moved an energy of adsorption by up to 0.01 eV (1.1%), a wider cell (where the site was the same) by 0.006 eV (0.5%), and more held layers by 0.04 eV (3.5%), where the percentages are of those energies' mean size. The film is taken to be this form of the crystal, though it may grow in another, or be amorphous.", "method": "Plane-wave PAW DFT. rev-vdW-DF2 made the structures and vibrations, from starts that learned potentials proposed, and r²SCAN+rVV10, optB88-vdW and RPBE are single points on those structures. optB88-vdW is close kin to rev-vdW-DF2, so their agreement shows little, and RPBE has no dispersion, so it binds large fragments too weakly. A star marks what is adsorbed. Each fragment is alone in its cell on a clean face, where a film that grows is crowded and rough. Energies are electronic, with no zero-point energy unless they say so. The slab is Ti24Si48, with its lowest 30 atoms held, in a cell of 1.36 nm² by 25 Å, with a dipole correction. Its k-mesh is 2×2 shifted for structures and 3×3 for energies, which are extrapolated from a Gaussian smearing of 0.2 eV. Each energy had a search for lower electronic states. rev-vdW-DF2's also tested for a magnet, and the other methods have spin only where it found one. Free molecules and solids were relaxed in rev-vdW-DF2 too, in cells and meshes of their own, and each method has one cutoff for them and the slab. Atoms count as bonded within 1.22 times the sum of their covalent radii plus 0.1 Å, and hollows of different stacking aren't told apart. Wavenumbers are with the slab held still, so by the reduced mass the stretch of a bond to one of its atoms is too low, by up to about half where that atom is much the lighter.", "search": "The learned potential PET-MAD relaxed 112 starts, which were made by docking it at random sites. It then tried 96 changes to the lowest. Another learned potential relaxed 144 more starts. DFT relaxed 4 of the proposed structures.", "known_errors": ["Against 9 binding energies of H, O and small molecules on Ru, Rh and Ir, derived from measurements, the mean absolute error was 0.33 eV (29% of the mean size) in rev-vdW-DF2, 0.49 (43%) in r²SCAN+rVV10, 0.33 (29%) in optB88-vdW and 0.29 (25%) in RPBE. In rev-vdW-DF2, all of them were too strong. RPBE's error is mostly that of NH₃ and two alkanes, which it binds too weakly or not at all. In rev-vdW-DF2, 7 differences between them of over 0.2 eV (0.61 on average) were 25% off, and 100% had the right sign. So rev-vdW-DF2 missed our pass mark (0.2 eV and 25%, with differences under 50% off and 85% right in sign). Trends between faces are barely tested. No measured case had a halogen, a precursor or a large ligand, or was on Mo or a compound.", "A random 75 early fragments were searched again, about three times as hard and from another seed. In rev-vdW-DF2 that found a state over 0.1 eV lower (3% of a mean formation energy) in 6 of them, by at most 0.8 eV. The larger ones among them had had about 50 to 65 starts on PET-MAD, where later ones have 112."], "first_starts_that_became_something_else_on_PET-MAD": {"cyclo[CCHCHCHCH]*": 2, "CHCHCHCCH*": 2, "cyclo[CCH(CHCH)CH]*": 1, "cyclo[CH(CHC)CHCH]*": 1}, "formation_energy_eV": {"reaction": "5 CH4(g) → CHCHCHCHC* + 8 H2(g)", "rev-vdW-DF2": 5.62, "r²SCAN+rVV10": 6.4, "optB88-vdW": 5.46, "RPBE": 6.88, "range": "1.42 eV, 23% of their mean size (0.94 eV without RPBE)", "signs": "agree"}, "in_rev-vdW-DF2": {"bonded": "C to 2 Si and 1 Ti; C to 1 Si", "bonds_to_the_slab_Å": {"C1–Si(s)": [1.85, 1.89], "C1–Ti(s)": [2.33], "C8–Si(s)": [1.83]}, "own_bonds_Å": {"C1–C2": 1.42, "C2–H3": 1.1, "C2–C4": 1.39, "C4–H5": 1.09, "C4–C6": 1.42, "C6–H7": 1.1, "C6–C8": 1.38, "C8–H9": 1.09}, "bader_charge_e": -2.32, "bader_charges_e": {"C1": -1.59, "C2": -0.01, "H3": 0.02, "C4": -0.02, "H5": 0.02, "C6": -0.01, "H7": 0.02, "C8": -0.78, "H9": 0.03}, "work_function_eV": {"clean": 4.68, "with_it": 4.44}, "d_band_centre_of_the_bonded_atoms_when_clean_eV": 1.13, "largest_move_of_a_slab_atom_Å": 1.07, "poses_and_their_eV_above_it_on_the_structures_mesh": [["C to 2 Si and 1 Ti; C to 1 Si", 0.0], ["C to 2 Si and 2 Ti; C to 1 Si", 0.34]], "structure_Å": "C1 0.00 0.00 0.73; C2 -0.51 -0.37 2.00; H3 -1.60 -0.34 2.15; C4 0.25 -0.74 3.11; H5 -0.28 -0.99 4.03; C6 1.67 -0.77 3.15; H7 2.11 -1.04 4.11; C8 2.51 -0.51 2.08; H9 3.59 -0.56 2.25; Ti(s) -0.10 -1.60 -0.96; Si(s) -1.08 0.77 -0.62; Si(s) 1.83 -0.06 0.45"}, "notes_on_the_results": {"doubts": ["It moves an atom of the slab by 1.07 Å, so it doesn't simply lie on the face as that was cut."]}, "run_times": ["a search for a fragment's poses with the learned potential PET-MAD (81 atoms): 679 s on 16 vCPUs (AMD EPYC).", "relaxations with a learned potential, and not DFT (81 atoms): 22 s on one shared H100.", "rev-vdW-DF2 relaxation of a slab, 5 runs (72 to 81 atoms): 25 to 213 s each on 16 vCPUs (AMD EPYC).", "rev-vdW-DF2 single point on a slab, with a search for lower electronic states, 3 runs (72 to 81 atoms): 14 to 310 s each on 16 vCPUs (AMD EPYC).", "r²SCAN+rVV10 single point on a slab, with a search for lower electronic states, 2 runs (72 to 81 atoms): 85 to 138 s each on 16 vCPUs (AMD EPYC, Intel Xeon).", "optB88-vdW single point on a slab, with a search for lower electronic states, 2 runs (72 to 81 atoms): 27 to 62 s each on 16 vCPUs (AMD EPYC).", "RPBE single point on a slab, with a search for lower electronic states, 2 runs (72 to 81 atoms): 19 to 52 s each on 16 vCPUs (AMD EPYC).", "rev-vdW-DF2 force constants of an adsorbate by finite differences in the DFT code, 2 runs (81 atoms): 308 to 372 s each on 16 vCPUs (AMD EPYC)."]}